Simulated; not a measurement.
{"formula": "CrRuIr2", "space_group": "Pmm2", "property": "plasma frequency and Fermi velocity", "method": {"name": "r²SCAN", "program": "The DFT code and BoltzTraP2 26.3.1", "known_error": "In our tests on 28 metals, its plasma frequencies missed the measured ones by 13% in the median and were mostly too high, most of all in the magnets Fe and FeSn, at 1.7 and 2.6 times the measured."}, "notes": ["BoltzTraP2 interpolated the bands from 812 irreducible k-points. The sums over the Fermi surface are at 300 K, without spin–orbit coupling. The plasma frequency is Drude's, unscreened. All electrons are taken to have one mean free path λ, which isn't calculated. Correlations that make electrons heavier are left out.", "These are the figures of the magnetic order that is given, and can change much with that order.", "The remaining notes are on the crystal's structure and ground state.", "r²SCAN puts the magnetic metals Cr, Fe and Co too low in energy beside many of their compounds, so one that has been made can seem unstable, most of all where that element is among its competing phases.", "r²SCAN can give a metal moments that are too large, or that the real one lacks, and can choose the wrong order."], "values": {"plasma_frequency_eV": 5.29, "rms_fermi_velocity_1e5_m_per_s": 5.14, "resistivity_times_mean_free_path_1e-16_ohm_m2": 9.57, "lowest_plasma_frequency_eV": 4.29, "highest_plasma_frequency_eV": 5.8, "resistivity_times_mean_free_path_along_best_axis_1e-16_ohm_m2": 8.17, "resistivity_times_mean_free_path_along_worst_axis_1e-16_ohm_m2": 13.4}, "structure": {"cell": {"a": 2.705, "b": 4.314, "c": 4.664}, "sites": [["Cr", "1a", 0, 0, 0], ["Ru", "1b", 0, 0.5, 0.3311], ["Ir", "1c", 0.5, 0, 0.4928], ["Ir", "1d", 0.5, 0.5, 0.8339]], "relaxed_in": "r²SCAN", "starting_structure": "a calculated one from the Alexandria database"}, "ground_state": {"method": "r²SCAN", "program": "dft", "energy_above_hull_meV_per_atom": 2, "magnetic_order": "antiferromagnetic"}, "notes_on_the_results": {"notes": ["The plasma frequency is 5.80 eV along a, 5.65 along c and 4.29 along b, with a root mean square of 5.29. On their own k-mesh, these sums have 0.55 states per eV and atom at the Fermi level.", "The resistivity times λ is 8.17 × 10⁻¹⁶ Ω m² along a, 8.58 along c and 13.4 along b, with a harmonic mean of 9.57."]}, "run_times": {"this_property": ["r²SCAN single point with band energies, 6 runs (8 atoms, 864 k-points, spin-polarised): from 25 s (bands at 135 k-points) to 49 s (bands at 320 k-points) on 16 vCPUs (AMD EPYC), summing to 3.8 min.", "BoltzTraP2, band interpolation and Boltzmann transport, 3 runs (8 atoms): from 10 s (18 bands, 135 irreducible k-points) to 16 s (20 bands, 812 irreducible k-points) on 4 vCPUs (AMD EPYC), summing to 41 s.", "Together these used 64 vCPU-minutes."]}}